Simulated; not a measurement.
{"formula": "Ce5Ru3Al2", "space_group": "R3", "property": "orbital make-up of the electronic states", "method": {"name": "r²SCAN, with Löwdin's projections of the states", "program": "our DFT code", "known_error": "In our tests on 61 crystals, our DFT code and VASP agreed within 0.05 eV on a centre and 1 point on a share nine times in ten, but another choice of orbitals often changes a share by 10 to 60% of itself, and typically moves a centre by 0.1 eV, or by 0.3 for an early metal's d and 0.7 for a metal's p."}, "notes": ["Our DFT code projects the states on free atoms' orbitals, made orthogonal by Löwdin's method, and our own script averages over energy, so counts and shares are approximate.", "A shell's centre is the mean energy of the middle 80% of its filled states, over all its element's atoms, and its marks are the means around their 10% and 90% points. Its count includes its share of the bonds, so a formally empty shell has one too.", "Energies are from the Fermi level, and states are counted down to −12 eV, or −17 for Ce 5d and Al 3p. A shell may have gaps between its marks, so its centre is a mean and needn't be a level. Weight in a distant band can pull a mark far out, and the centre too.", "Densities of states are of both spins, and are converged to about 5%, except beside narrow peaks and in dips. Those at the Fermi level are averaged over about 0.1 eV, so beside a steep edge they take in its tail.", "The rest of the states lies in shells that aren't named, such as most elements' outer s, or in no orbital, as between the atoms. Most metals' empty p shells aren't projected on, so their neighbours' counts and shares take in part of that weight.", "The d shell of Ce is wide enough to take in part of the neighbours' states, so its weight in the filled states and at the Fermi level can be too high.", "These states are calculated without spin–orbit coupling, which would split Ce 4f.", "The remaining notes are on the crystal's structure and ground state.", "r²SCAN leaves the 4f electron of trivalent Ce at the Fermi level, which can make an insulator a metal. A partly filled 4f shell has several states in r²SCAN, and a calculation can end in one that is up to 0.1 eV per atom above the lowest.", "r²SCAN can give a metal moments that are too large, or that the real one lacks, and can choose the wrong order."], "values": {"filled_shells": {"Ce 5d": {"electrons_per_atom": 2.3, "centre_eV": -2.14, "lower_mark_eV": -4.0, "upper_mark_eV": -0.4}, "Ce 4f": {"electrons_per_atom": 1.1, "centre_eV": -0.76, "lower_mark_eV": -2.5, "upper_mark_eV": -0.1}, "Ru 4d": {"electrons_per_atom": 7.3, "centre_eV": -2.5, "lower_mark_eV": -3.4, "upper_mark_eV": -1.5}, "Al 3p": {"electrons_per_atom": 1.9, "centre_eV": -2.24, "lower_mark_eV": -3.6, "upper_mark_eV": -0.4}}, "states_at_the_fermi_level_per_eV_per_atom": 1.15, "mean_states_per_eV_per_atom_in_ranges_from_the_fermi_level": {"−1.5 to 0 eV": 0.84, "−0.3 to 0 eV": 1.13, "0 to 0.3 eV": 1.66, "0 to 1.5 eV": 4.06}, "shares_at_the_fermi_level_percent": {"Ce 4f": 55, "Ce 5d": 23, "Ru 4d": 7, "Al 3p": 7, "the rest": 8}, "states_at_the_fermi_level_per_eV_per_atom_of_its_element": {"Ce 5d": 0.54, "Ce 4f": 1.26, "Ru 4d": 0.28, "Al 3p": 0.38}}, "structure": {"cell": {"a": 13.872, "c": 8.278}, "sites": [["Ce", "3a", 0, 0, 0], ["Ce", "9b", 0.021, 0.7854, 0.7271], ["Ce", "9b", 0.0682, 0.1869, 0.329], ["Ce", "9b", 0.0999, 0.4156, 0.5863], ["Ru", "9b", 0.1628, 0.4667, 0.2441], ["Ru", "9b", 0.1644, 0.6938, 0.7747], ["Al", "3a", 0, 0, 0.6144], ["Al", "9b", 0.1396, 0.7726, 0.0514]], "relaxed_in": "r²SCAN", "starting_structure": "a calculated one from the Materials Project"}, "ground_state": {"method": "r²SCAN", "program": "our DFT code", "energy_above_hull_meV_per_atom": 28, "magnetic_order": "ferromagnetic"}, "notes_on_the_results": {"notes": ["Within 1.5 eV of the Fermi level the density of states, per eV and atom and averaged over about 0.1 eV, is highest (5.45) at +0.70 eV. Within 1.5 eV of the Fermi level it is lowest (0.56) at −0.90 eV."]}, "run_times": {"this_property": ["Our DFT code, r²SCAN single point with density of states (20 atoms, 5×5×5 k-mesh, 10×10×10 k-mesh for the density of states, spin-polarised): 14 min on 16 vCPUs (AMD EPYC)."]}}